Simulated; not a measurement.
{"formula": "Ca2NiAl3", "space_group": "P6_3/mmc", "property": "surface energy and work function", "of": {"face": "(0 0 0 1)", "termination": "half a plane of Ni, with Ca at 0.49 Å beneath it as cut"}, "method": {"name": "r²SCAN on a slab", "program": "dft", "known_error": "In our r²SCAN tests, work functions were 0.2 eV too low on average and up to 0.7 (37 faces of 16 crystals), and five elements' mean surface energies within 21% of measurement; compounds' are untested."}, "notes": ["The slab has no spin, so any moment that Ni would take up at the face is left out.", "The surface stress is rough: in our test on one face of a metal, it went from 0.8 to 1.9 N/m with the mesh and the thickness.", "The cut leaves half of one plane on each side, and a face that ends in a whole plane can have very different values.", "The cut breaks 22.2 Ca–Al (3.13 Å), 11.1 Ca–Ca (3.37 Å), 11.1 Ca–Ni (3.26 Å) and 11.1 Ni–Al (2.64 Å) bonds per nm², for the two new faces together.", "The slab is bare and stoichiometric. A learned potential (PET-OMat) chose its cut and starting positions, from which r²SCAN relaxed it. A reconstruction may have been missed, and no other thickness was tried."], "values": {"surface_energy_J_per_m2": 1.19, "work_function_eV": 2.1, "tensile_surface_stress_averaged_over_directions_N_per_m": 0.9, "outer_atoms_move_out_from_slab_middle_A": {"Ni": -0.55}}, "structure": {"cell": {"a": 5.591, "c": 8.58}, "sites": [["Ca", "4f", "1/3", "2/3", 0.0567], ["Ni", "2a", 0, 0, 0], ["Al", "6h", 0.841, 0.682, 0.25]], "relaxed_in": "r²SCAN", "starting_structure": "a calculated one from the Alexandria database", "slab": {"atoms": 48, "thickness_A": 17.2, "surface_cell": {"a": 5.59, "b": 9.68, "gamma": 90.0}}}, "ground_state": {"method": "r²SCAN", "program": "dft", "energy_above_hull_meV_per_atom": 36, "magnetic_order": "none"}, "notes_on_the_results": {"notes": ["Another cut of this face gives 1.24 J/m², as the mean of its two sides."]}, "run_times": {"this_property": ["The learned potential PET-OMat, first guess at the structure, which DFT may not use (12 atoms): 8 s on 4 vCPUs (Intel Xeon).", "The learned potential PET-OMat, screening and relaxations of candidate slabs, 3 runs (at most 112 atoms): from 48 s (1 face) to 4.1 min (12 faces) on 16 vCPUs (AMD EPYC), summing to 6.4 min.", "r²SCAN relaxation in a fixed cell, 6 runs (cell with vacuum): from 20 s (24 atoms, 49 k-points, 4 steps) to 4.4 min (72 atoms, 16 k-points, 8 steps) on 16 vCPUs, summing to 8.6 min.", "r²SCAN single point, 10 runs: from 15 s (12 atoms, 980 k-points) to 2.9 min (36 atoms, 60 k-points, cell with vacuum) on 16 vCPUs, summing to 10 min.", "r²SCAN single point (12 atoms, 800 k-points): 31 s on 4 vCPUs (Intel Xeon).", "Together these used 6.8 vCPU-hours.", "These runs were for 6 cuts of its faces together."]}}